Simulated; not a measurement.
{"formula": "YBi2NpO8", "space_group": "Cmmm", "property": "spin–orbit splittings at the band edges", "method": {"name": "r²SCAN with spin–orbit coupling", "program": "dft", "known_error": "In our tests on 11 semiconductors with no atom heavier than tellurium, r²SCAN's split-off energies were typically 5% under the measured ones (in Carrier and Wei, arXiv:cond-mat/0403409), while its gaps are usually too narrow, and its spin splittings have had only one test against measurement (Sakano et al., arXiv:1205.3005)."}, "notes": ["The bands, and so the gap, were made self-consistent with spin–orbit coupling, with no atom moved.", "The crystal has an inversion, which with time reversal keeps every level twofold, so no band's spins are split.", "Coordinates of k are in the reciprocal axes of the conventional cell.", "The remaining notes are on the crystal's structure and ground state.", "Where empty 5f levels set the gap, that in r²SCAN can be far narrower than a hybrid functional's, and we haven't tested it against measurement."], "values": {"r²SCAN_gap_without_the_coupling_eV": 0.3, "r²SCAN_gap_with_the_coupling_eV": 0.22, "valence_top_at": "zone-boundary point k = (0, 1, 0)", "conduction_bottom_at": "near k = (0, 0.67, 0.5)", "valence_spin_splitting_meV": 0, "valence_spin_splitting_coefficient_α_eV_Å": 0, "conduction_spin_splitting_meV": 0, "conduction_spin_splitting_coefficient_α_eV_Å": 0}, "structure": {"cell": {"a": 7.352, "b": 7.422, "c": 7}, "sites": [["Y", "2a", 0, 0, 0], ["Bi", "4l", 0, 0.5, 0.2376], ["Np", "2d", 0, 0, 0.5], ["O", "4i", 0, 0.3103, 0], ["O", "4j", 0, 0.2529, 0.5], ["O", "8o", 0.1807, 0, 0.2661]], "relaxed_in": "r²SCAN", "starting_structure": "a calculated one from the Alexandria database"}, "ground_state": {"method": "r²SCAN", "program": "dft", "energy_above_hull_meV_per_atom": 94, "magnetic_order": "none"}, "notes_on_the_results": {"notes": ["Without the coupling, the conduction edge at the zone-boundary point k = (0, 1, 0) has three levels within 974 meV. With it, the second pair of levels there lies 823 meV higher than the first, and the third 1.22 eV higher. The closest fit to one threefold level has a split-off energy of 627 meV. That doesn't count as a value, since they may be unrelated f levels of Np.", "Without the coupling, the valence edge isn't a threefold level that lies clear of the other bands, so it gets no split-off energy."]}, "run_times": {"this_property": ["r²SCAN+SOC single point with band energies (12 atoms, 72 k-points, with a search for the band edges over many further k-points): 2.4 min on 16 vCPUs (Intel Xeon)."]}}